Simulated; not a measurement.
{"step": "chain-C6* → CCCC* + C2*", "abbreviations": {"chain-C6": "a chain of bare carbon atoms, C6"}, "face": "tetragonal MoSi₂(112)", "about": "Part of a survey of atoms and small clusters of C, B, Si and P, some with N or O, which a precursor or co-reactant might leave in the thermal atomic layer deposition of MoSi2 on itself. The slab was cut from the crystal at rev-vdW-DF2's lattice (a = 3.215, c = 7.867 Å), and is 8.3 Å thick, with its lowest 57% of atoms held and Si outermost. In rev-vdW-DF2 it had the lowest surface energy of 19 endings of 9 low-index faces that aren't polar, each in its smallest cell, at chemical potentials midway between those of the film's equilibria with its two neighbouring solids. In rev-vdW-DF2's tests of this slab with Cl, CO and an adatom, a finer k-mesh than the energies' moved an energy of adsorption by up to 0.02 eV (1.8%), a wider cell (where the site was the same) by 0.03 eV (2.3%), and more held layers by 0.09 eV (7.4%), where the percentages are of those energies' mean size. Its outer atoms shift off their symmetric places, in patterns that lie within 0.02 eV a cell of one another. The film is taken to be this form of the crystal, though it may grow in another, or be amorphous.", "method": "Plane-wave PAW DFT in our DFT code. rev-vdW-DF2 made the structures and vibrations, from starts that learned potentials proposed, and r²SCAN+rVV10, optB88-vdW and RPBE are single points on those structures. optB88-vdW is close kin to rev-vdW-DF2, so their agreement shows little, and RPBE has no dispersion, so it binds large fragments too weakly. A star marks what is adsorbed. Each fragment is alone in its cell on a clean face, where a film that grows is crowded and rough. Energies are electronic, with no zero-point energy unless they say so. The slab is Mo24Si60, with its lowest 48 atoms held, in a cell of 1.24 nm² by 22.5 Å, with a dipole correction. Its k-mesh is 2×2 shifted for structures and 3×3 for energies, which are extrapolated from a Gaussian smearing of 0.2 eV. Each energy had a search for lower electronic states. rev-vdW-DF2's also tested for a magnet, and the other methods have spin only where it found one. Wavenumbers are with the slab held still, so by the reduced mass the stretch of a bond to one of its atoms is too low, by up to about half where that atom is much the lighter. Reactants and products are each at their lowest found, and apart, from runs that aren't among those timed here. Atoms count as bonded within 1.22 times the sum of their covalent radii plus 0.1 Å, and hollows of different stacking aren't told apart.", "search": "The learned potential PET-MAD began 18 scans and 40 guesses with the bonds half made, and refined the lowest, which it also tried at 24 other places. Another learned potential climbed from 32 copies of the lowest tops. DFT tried 4 of the lowest paths, and a lower one may exist. Moves between sites and conformers are taken to be faster than the step. One calculator jumped between all these structures, which is the likely cause of any warning on its trajectory's energy.", "known_errors": ["Against 15 barriers of small molecules on Ru, Rh, Ir and NiAl, derived from measurements (three are those of functionals that match molecular beams, one of them RPBE), the mean absolute error was 0.41 eV (46% of the mean size) in rev-vdW-DF2, 0.50 (55%) in r²SCAN+rVV10, 0.35 (39%) in optB88-vdW and 0.16 (18%) in RPBE. On average rev-vdW-DF2 put the 7 from the gas 0.56 eV (77%) too low, the 5 splittings on the surface 0.29 eV (31%) too low and the 3 recombinations 0.28 eV (22%) too high. In rev-vdW-DF2, 29 differences between them of over 0.2 eV (0.87 on average) were 58% off, and 86% had the right sign. So rev-vdW-DF2 missed our pass mark (0.2 eV and 25%, with differences under 50% off and 85% right in sign). RPBE met it. Trends between faces are barely tested. No measured case had a halogen, a precursor or a large ligand, or was on Mo or a silicide.", "No measured case had B, Si, P, a bare cluster or a C–C scission, and the error in an energy of formation grows with each atom.", "A random 162 steps were searched again on PET-MAD alone, about three times as hard and from another seed. In rev-vdW-DF2 its top was over 0.1 eV lower (about 14% of a typical barrier) in 24, and that much higher in 11. Only 10 of the lower ones were converged saddles that lead to the products, and those were at most 0.5 eV lower.", "As a test of the program alone, VASP made r²SCAN+rVV10 single points on the same structures for 1099 steps of smaller fragments without spin. Its barriers differed from our DFT code's by a mean 0.004 eV (0.6% of their mean size), and by at most 0.03."], "outcome": "The top is a saddle that was converged on DFT's forces, with a negative curvature along its mode. DFT relaxations from its two sides gave the structures before and after it. Those could stop at 0.05 eV/Å, so either may be a shelf and no true minimum.", "top_above_the_reactants_eV": {"rev-vdW-DF2": 2.37, "r²SCAN+rVV10": 2.48, "optB88-vdW": 2.33, "RPBE": 2.29, "range": "0.19 eV, 8% of their mean size (0.15 eV without RPBE)"}, "reaction_energy_eV": {"rev-vdW-DF2": 1.23, "r²SCAN+rVV10": 1.29, "optB88-vdW": 1.23, "RPBE": 1.1, "range": "0.19 eV, 16% of their mean size (0.06 eV without RPBE)", "signs": "agree"}, "rates": {"about": "By transition-state theory, at kT/h over the highest in free energy of the top and the two sides, with no tunnelling, diffusion or count of equivalent paths. Where two fragments meet, a constant is per site, and is to be multiplied by both coverages. The adsorbate's atoms vibrate harmonically on a rigid slab, with imaginary modes and those under 50 cm⁻¹ raised to that, which understates the entropy of what is loosely bound.", "°C": [200, 300, 400], "forward": {"rev-vdW-DF2_zero_point_change_to_the_top_eV": -0.1, "rev-vdW-DF2_prefactor_over_the_top_at_300_°C_per_s": "4.8e+13", "log10_rate_constant_per_s": {"rev-vdW-DF2": [-10.6, -6.3, -3.2], "r²SCAN+rVV10": [-11.8, -7.2, -4.0], "optB88-vdW": [-10.2, -5.9, -2.9], "RPBE": [-9.7, -5.5, -2.5], "range": [2.1, 1.7, 1.5], "range_without_RPBE": [1.6, 1.3, 1.1]}}, "backward": {"rev-vdW-DF2_zero_point_change_to_the_top_eV": -0.04, "rev-vdW-DF2_prefactor_over_the_top_at_300_°C_per_s": "2.5e+13", "log10_rate_constant_per_s": {"rev-vdW-DF2": [1.6, 3.7, 5.2], "r²SCAN+rVV10": [1.1, 3.3, 4.9], "optB88-vdW": [2.0, 4.1, 5.5], "RPBE": [1.1, 3.3, 4.9], "range": [0.9, 0.8, 0.6], "range_without_RPBE": [0.9, 0.8, 0.6]}}}, "in_rev-vdW-DF2": {"apart": {"chain-C6*": "C to 1 Mo and 2 Si; C to 1 Mo and 1 Si (×3); C to 1 Si; C to 2 Si", "C2*": "C to 1 Mo and 2 Si; C to 1 Mo and 1 Si", "CCCC*": "C to 1 Mo and 2 Si (×2); C to 1 Mo and 1 Si (×2)"}, "along_the_path": {"before": {"eV_against_the_top_on_the_structures_mesh": -2.07, "parting_C2–C3_Å": 1.48, "bonded": "C to 1 Mo and 2 Si; C to 1 Mo and 1 Si (×3); C to 1 Si; C to 2 Si"}, "top": {"eV_against_the_top_on_the_structures_mesh": 0.0, "parting_C2–C3_Å": 2.35, "bonded": "C to 1 Mo and 1 Si (×3); C to 1 Mo and 2 Si; C to 1 Si; C to 2 Si"}, "after": {"eV_against_the_top_on_the_structures_mesh": -0.29, "parting_C2–C3_Å": 2.91, "bonded": "C to 1 Mo and 1 Si (×3); C to 1 Mo and 2 Si; C to 1 Si; C to 2 Si"}}, "at_the_top": {"bonds_to_the_slab_Å": {"C1–Si(s)": [1.79], "C1–Mo(s)": [2.39], "C2–Si(s)": [1.84], "C2–Mo(s)": [2.4], "C3–Si(s)": [1.85, 2.32], "C3–Mo(s)": [2.27], "C4–Si(s)": [1.94], "C4–Mo(s)": [2.37], "C5–Si(s)": [1.91], "C6–Si(s)": [1.87, 1.89]}, "own_bonds_Å": {"C1–C2": 1.3, "C3–C4": 1.36, "C4–C5": 1.46, "C5–C6": 1.38}, "bader_charge_e": -5.42, "bader_charges_e": {"C1": -1.01, "C2": -0.82, "C3": -0.93, "C4": -0.67, "C5": -0.61, "C6": -1.38}, "work_function_eV": {"clean": 4.58, "with_it": 4.64}, "d_band_centre_of_the_bonded_atoms_when_clean_eV": -0.28, "largest_move_of_a_slab_atom_Å": 0.57, "wavenumbers_cm-1": "364i 223 274 302 359 393 435 446 467 482 564 605 664 741 882 1344 1452 1637", "structure_Å": "C1 0.00 0.00 0.64; C2 0.64 1.12 0.79; C3 2.84 0.31 0.83; C4 2.75 -1.04 0.73; C5 1.82 -2.15 0.93; C6 1.99 -3.51 0.81; Mo(s) 1.66 0.02 -1.08; Si(s) 0.05 -1.76 0.32; Si(s) 0.89 2.64 -0.21; Si(s) 4.35 -0.98 -0.37; Si(s) 3.23 1.99 0.14; Si(s) 0.68 -4.38 -0.20; Si(s) 3.34 -4.58 0.06"}}, "run_times": ["a search for a fragment's poses with the learned potential PET-MAD (90 atoms): 874 s on 16 vCPUs (Intel Xeon).", "a search for a step's saddles with the learned potential PET-MAD (90 atoms): 479 s on 16 vCPUs (Intel Xeon).", "rev-vdW-DF2 search for a saddle and its ends in our DFT code, with the learned potential PET-MAD choosing the steps, 2 runs (90 atoms): 351 to 823 s each on 16 vCPUs (Intel Xeon).", "rev-vdW-DF2 relaxation of a slab in our DFT code (84 atoms): 23 s on 16 vCPUs (AMD EPYC).", "rev-vdW-DF2 single point on a slab in our DFT code, with a search for lower electronic states, 3 runs (84 to 90 atoms): 14 to 587 s each on 16 vCPUs (AMD EPYC, Intel Xeon).", "r²SCAN+rVV10 single point on a slab in our DFT code, with a search for lower electronic states, 2 runs (84 to 90 atoms): 67 to 88 s each on 16 vCPUs (AMD EPYC).", "optB88-vdW single point on a slab in our DFT code, with a search for lower electronic states, 2 runs (84 to 90 atoms): 36 to 92 s each on 16 vCPUs (AMD EPYC, Intel Xeon).", "RPBE single point on a slab in our DFT code, with a search for lower electronic states, 2 runs (84 to 90 atoms): 15 to 36 s each on 16 vCPUs (AMD EPYC, Intel Xeon).", "searches for saddles and their ends with a learned potential, and not DFT (90 atoms): 22 s on one shared H100.", "rev-vdW-DF2 force constants of an adsorbate by finite differences in our DFT code (90 atoms): 1,290 s on 16 vCPUs (Intel Xeon)."]}